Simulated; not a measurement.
{"formula": "Sr6Ag3Zn", "space_group": "P2_1/m", "property": "Bader charges", "method": {"name": "r²SCAN, with Bader's analysis of the density", "program": "our DFT code", "known_error": "In our tests on over 100 crystals, our DFT code's and VASP's mean charges of an element differed by 0.01 e in the median, and by about 0.3 e at most, in perchlorates, where our DFT code's match a calculation with all the electrons."}, "notes": ["Sites are numbered by element in the order of the structure's list, and are given only where an element's atoms differ by 0.05 e or more.", "A Bader charge is not an oxidation state: in a salt it's usually smaller, and in an alloy it also counts how the atoms share the space.", "Our own script averages the atoms' charges, and gives any maximum of the density on a bond between two like atoms of a non-metal or metalloid to those atoms.", "Electrons between the atoms, as in an electride, count as an atom's unless the density has a maximum there."], "values": {"mean_charges_e": {"Sr": 1.14, "Ag": -1.74, "Zn": -1.6}, "charges_of_unlike_sites_e": {"Sr1": 1.07, "Sr2": 1.09, "Sr3": 1.18, "Sr4": 1.26, "Sr5": 1.14, "Sr6": 1.09, "Ag1": -1.9, "Ag2": -1.36, "Ag3": -1.96}, "mean_basin_volumes_Å3": {"Sr": 28.6, "Ag": 51.6, "Zn": 46.4}}, "structure": {"cell": {"a": 12.072, "b": 4.556, "c": 14.597, "beta": 111.87}, "sites": [["Sr", "2e", 0.0173, 0.25, 0.3873], ["Sr", "2e", 0.064, 0.25, 0.9036], ["Sr", "2e", 0.3966, 0.25, 0.5802], ["Sr", "2e", 0.6576, 0.25, 0.9039], ["Sr", "2e", 0.661, 0.25, 0.201], ["Sr", "2e", 0.7438, 0.25, 0.6742], ["Ag", "2e", 0.1655, 0.25, 0.1561], ["Ag", "2e", 0.4237, 0.25, 0.9736], ["Ag", "2e", 0.8054, 0.25, 0.4684], ["Zn", "2e", 0.4156, 0.25, 0.2741]], "relaxed_in": "r²SCAN", "starting_structure": "a calculated one from the Alexandria database"}, "ground_state": {"method": "r²SCAN", "program": "our DFT code", "energy_above_hull_meV_per_atom": 56, "magnetic_order": "none"}, "run_times": {"this_property": ["Our DFT code, r²SCAN single point with Bader charges (20 atoms, 140 k-points): 58 s on 16 vCPUs (Intel Xeon)."]}}